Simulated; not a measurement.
{"formula": "SrNiF4", "space_group": "I4/mcm", "property": "magnetic ordering temperature, exchange couplings and magnons", "method": {"name": "r²SCAN+U (U = 2.4 eV on Ni) fit to collinear orders' energies, with a classical Monte Carlo", "program": "The DFT code and UppASD 6.0.2", "known_error": "On oxides and fluorides with a U it was mostly too low, and came within a quarter of the measured ordering temperature for 7 of 9 in our first test but only 1 of 11 in a second, where it gave 0.1 to 2 times the measured one, and it was far too high for a ferromagnetic iodide."}, "notes": ["These values belong to the calculated collinear order, which may well not be the real one, and another order would have others.", "The couplings are from the energies of collinear orders, with the relaxed crystal held. 14 runs were made, in cells of up to 24 atoms. The k-meshes have 30 to 75 points.", "The model leaves out anisotropy, which can hold a collinear order against a small gain.", "The Curie–Weiss temperature is much rougher than an ordering temperature, and can have the wrong sign where couplings compete.", "A coupling's neighbours are the number of such pairs that an atom of its first site has, on average.", "With the same couplings, quantum spins S would have mean-field and Curie–Weiss temperatures (S + 1)/S times as large as these classical ones.", "With a U the couplings and magnons may still be too strong. Classical spins order too low, which can hide that in the temperature.", "The remaining notes are on the crystal's structure and ground state.", "In our tests on five chlorides and bromides, the gap in r²SCAN with a U was up to 1.5 eV too narrow. We have tested no fluoride, whose gap may be several eV too narrow.", "r²SCAN+U can choose the wrong magnetic order, or give one to a crystal that really has none."], "caution": "Some of these results are doubtful; see the notes after them.", "structure": {"cell": {"a": 5.582, "c": 10.832}, "sites": [["Sr", "4a", 0, 0, 0.25], ["Ni", "4d", 0, 0.5, 0], ["F", "16l", 0.1818, 0.6818, 0.1213]], "relaxed_in": "r²SCAN+U (U = 2.4 eV on Ni)", "starting_structure": "a calculated one from the Alexandria database"}, "values": {"curie_temperature_K": null, "mean_field_temperature_K": null, "curie_weiss_temperature_K": 6.0, "model_keeps_the_order": false, "magnon_bandwidth_meV": null, "mean_spins_with_what_they_induce_μB": {"Ni": 2.0}, "chief_couplings": [{"pair": "Ni–Ni", "distance_Å": 3.95, "neighbours": 4, "J_meV": 0.43}, {"pair": "Ni–Ni", "distance_Å": 5.42, "neighbours": 2, "J_meV": 0.0}, {"pair": "Ni–Ni", "distance_Å": 5.58, "neighbours": 4, "J_meV": 0.0}, {"pair": "Ni–Ni", "distance_Å": 6.7, "neighbours": 4, "J_meV": -0.03}, {"pair": "Ni–Ni", "distance_Å": 6.7, "neighbours": 4, "J_meV": -0.01}, {"pair": "Ni–Ni", "distance_Å": 7.78, "neighbours": 8, "J_meV": 0.0}, {"pair": "Ni–Ni", "distance_Å": 7.89, "neighbours": 2, "J_meV": 0.0}]}, "ground_state": {"method": "r²SCAN+U", "program": "dft", "energy_above_hull_meV_per_atom": 107, "magnetic_order": "ferromagnetic", "kind_of_order_is_decided_in_this_method": false}, "notes_on_the_results": {"notes": ["They are fitted to E = −Σ J e·e over pairs of unit vectors, so a positive J favours parallel spins. There are 7 couplings, out to 7.9 Å, which take in those of longer bonds. The fit has no separate term for one bond within that reach, at 7.89 Å, so its coupling is either missing or taken in by others. The fit misses the energies by 0.00 meV per spin, where those energies span 1.9 meV per spin. One of the orders lies 0.17 meV per spin below the calculated order.", "All of one atom's couplings add up to: Ni +1.55 meV.", "Cooled in UppASD, the model ends in another collinear order, 0.17 meV per spin below this order. That gain is 18.2% of the cooled state's energy. In that state the Ni–Ni pairs at 5.42 Å that are parallel in this order have a mean cosine of −1.00, and the Ni–Ni pairs at 6.70 Å that are parallel in this order have a mean cosine of −1.00.", "In a classical Monte Carlo (UppASD) the cooled state orders at 4.8 K, against 7.3 K in mean field. Since that state isn't the collinear order that was calculated, neither of its temperatures is given as a value.", "The remaining notes are on the crystal's structure and ground state.", "Another structure of this formula, one from the Materials Project in space group Cmc2_1, lies 93 meV per atom below the crystal.", "The magnetic order is undecided, since the lowest states are too close to rank with confidence.", "The gap depends on the order: in r²SCAN+U and on the same k-points, another state, with opposed spins and no net moment, has a gap that is 0.16 eV wider."]}, "run_times": {"this_property": ["r²SCAN+U single point, 13 runs (spin-polarised): from 17 s (12 atoms, 75 k-points) to 66 s (24 atoms, 32 k-points) on 4 vCPUs (Intel Xeon), summing to 9.8 min.", "r²SCAN+U single point (24 atoms, 30 k-points, spin-polarised): 12 s on 16 vCPUs (Intel Xeon).", "UppASD, classical Heisenberg Monte Carlo temperature scan with the model's ground state (2 spins and 28 couplings per cell, supercells of some thousands of spins): 30 s on 16 vCPUs (AMD EPYC).", "Together these used 50 vCPU-minutes."]}}